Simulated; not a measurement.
{"formula": "Ba2ThRuO6", "space_group": "C2/m", "property": "magnetic ground state among collinear orders", "method": {"name": "r²SCAN", "program": "dft", "known_error": "On insulators without a U in our tests, it told rightly whether a magnet has a net moment or is an antiferromagnet in 124 of 135, missed measured ordered moments by 0.4 μB on average, and gave an order to 9 of 22 that really have none. Its competing phases and elements may have used any of our builds. Put on one zero, their energies agreed within 0.13 meV per atom in nine of ten, but about one magnetic run in fifty ended in another state."}, "notes": ["The moments are spins alone, and a site's is that within a sphere whose radius is about 0.4 of its atom's shortest bond. That holds only a third to three quarters of a 4d or 5d ion's spin.", "A label such as O1 counts that element's sites, in the structure's order.", "The values with spin–orbit coupling rest on a further run, with no atom moved and the spins started along c. All the others leave it out.", "The magnetic orders were compared without spin–orbit coupling, which is strong on Ru, and can change which is lowest."], "caution": "Some of these results are doubtful; see the notes after them.", "values": {"magnetic_order": "antiferromagnetic", "kind_of_order_is_decided_in_this_method": true, "net_moment_μB_per_formula_unit": 0.0, "site_moments_μB": {"Ru": [1.13, -1.13], "O1": [0.1, -0.1]}, "with_spin_orbit": {"sizes_of_spin_moments_μB": {"Ru": 1.12}}, "without_it_on_the_same_k_points": {"sizes_of_spin_moments_μB": {"Ru": 1.13}}, "list_of_orders": [{"order": "parallel spins", "energy_meV_per_magnetic_atom": 0}, {"order": "spins opposed in 1/3 of the Ru–Ru pairs at 6.00 Å", "energy_meV_per_magnetic_atom": 10.2}, {"order": "spins opposed in all of the Ru–Ru pairs at 6.00 Å", "energy_meV_per_magnetic_atom": 13.1}, {"order": "the ground state's order (spins opposed in 2/3 of the Ru–Ru pairs at 6.00 Å)", "energy_meV_per_magnetic_atom": 13.2}]}, "structure": {"cell": {"a": 10.369, "b": 6.053, "c": 6.078, "beta": 125.44}, "sites": [["Ba", "4i", 0.2486, 0, 0.745], ["Th", "2a", 0, 0, 0], ["Ru", "2d", 0, 0.5, 0.5], ["O", "4i", 0.2706, 0, 0.2312], ["O", "8j", 0.0201, 0.2625, 0.2843]], "relaxed_in": "r²SCAN", "starting_structure": "a calculated one from the Alexandria database"}, "ground_state": {"method": "r²SCAN", "program": "dft", "energy_above_hull_meV_per_atom": 46}, "notes_on_the_results": {"notes": ["By their coarse meshes of k-points, the list's energies can be several meV off.", "The crystal's relaxation began in space group Fm-3m with 10 atoms in the primitive cell, and didn't keep that symmetry.", "Spins are opposed in all of the Ru–Ru pairs at 6.00 Å and in all at 6.04 Å. The spins form alternating (100) layers, 4.2 Å apart. With its spins parallel, the net moment is 2.00 μB per formula unit, which counts the spin outside the spheres too.", "This is the lowest state found from 13 collinear starts. The list's distances and energies, per Ru, are from rougher runs with fewer k-points, on one structure from earlier in the search, far from the final one. With the two compared states relaxed and with the full k-points, this state lies 16.7 meV per Ru below parallel spins. In the list, the state at 0 is a metal.", "This order ends lower than in the list, after a relaxation that strains the crystal by up to 1.3% and shifts atoms by up to 0.23 Å.", "The starting structure's symmetry leaves electrons in a partly filled degenerate level, so strains that split it were tried too, and led to this state. Parallel spins weren't found with the same distortion, so the small difference between the two may hold more than a coupling of the spins.", "Without a U, the gap in r²SCAN of a compound with moments on an open d shell can be several times too narrow."]}}